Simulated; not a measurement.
{"formula": "C15H15NO", "space_group": "P2_1", "property": "electric field gradients and quadrupole couplings", "method": {"name": "r²SCAN+rVV10", "program": "dft", "known_error": "In our tests on 74 crystals, 83 quadrupole couplings of various elements lay typically 10% from the measured ones, and within 25% four times in five, though small ones can be far off."}, "notes": ["The gradients are for atoms at rest. Vzz is the tensor's principal value of largest size. A coupling is the size of eQVzz/h, for the isotope's tabulated quadrupole moment Q (Stone, IAEA, INDC(NDS)-0833, 2021). A site's number counts its element's sites in the structure's order.", "Our tests had no ²H, and no ¹⁴N in a molecule. Where water or a CH₃, NH₃ or NH₄ group turns, a measured coupling is an average, and can be far smaller.", "The remaining notes are on the crystal's structure and ground state.", "In a crystal of molecules, the gap in r²SCAN+rVV10 was typically 35 to 45% narrower than by G₀W₀ in our tests."], "caution": "Some of these results are doubtful; see the notes after them.", "values": {"sites": {"C1": {"Vzz_1e21_V_per_m2": 2.53, "asymmetry": 0.05}, "C2": {"Vzz_1e21_V_per_m2": 2.87, "asymmetry": 0.07}, "C3": {"Vzz_1e21_V_per_m2": 2.96, "asymmetry": 0.14}, "C4": {"Vzz_1e21_V_per_m2": 2.66, "asymmetry": 0.11}, "C5": {"Vzz_1e21_V_per_m2": 2.78, "asymmetry": 0.4}, "C6": {"Vzz_1e21_V_per_m2": 2.97, "asymmetry": 0.1}, "C7": {"Vzz_1e21_V_per_m2": 2.77, "asymmetry": 0.31}, "C8": {"Vzz_1e21_V_per_m2": 2.66, "asymmetry": 0.21}, "C9": {"Vzz_1e21_V_per_m2": 3.12, "asymmetry": 0.07}, "C10": {"Vzz_1e21_V_per_m2": 2.66, "asymmetry": 0.43}, "C11": {"Vzz_1e21_V_per_m2": 3.04, "asymmetry": 0.1}, "C12": {"Vzz_1e21_V_per_m2": 2.92, "asymmetry": 0.07}, "C13": {"Vzz_1e21_V_per_m2": 2.99, "asymmetry": 0.18}, "C14": {"Vzz_1e21_V_per_m2": 2.95, "asymmetry": 0.09}, "C15": {"Vzz_1e21_V_per_m2": 3.04, "asymmetry": 0.11}, "H1": {"Vzz_1e21_V_per_m2": 2.87, "asymmetry": 0.06, "isotope": "2H", "quadrupole_coupling_size_MHz": 0.198, "highest_NQR_line_MHz": 0.152}, "H2": {"Vzz_1e21_V_per_m2": 2.88, "asymmetry": 0.05, "isotope": "2H", "quadrupole_coupling_size_MHz": 0.199, "highest_NQR_line_MHz": 0.152}, "H3": {"Vzz_1e21_V_per_m2": 2.81, "asymmetry": 0.07, "isotope": "2H", "quadrupole_coupling_size_MHz": 0.194, "highest_NQR_line_MHz": 0.149}, "H4": {"Vzz_1e21_V_per_m2": 2.58, "asymmetry": 0.2, "isotope": "2H", "quadrupole_coupling_size_MHz": 0.178, "highest_NQR_line_MHz": 0.142}, "H5": {"Vzz_1e21_V_per_m2": 3.48, "asymmetry": 0.01, "isotope": "2H", "quadrupole_coupling_size_MHz": 0.24, "highest_NQR_line_MHz": 0.181}, "H6": {"Vzz_1e21_V_per_m2": 2.84, "asymmetry": 0.06, "isotope": "2H", "quadrupole_coupling_size_MHz": 0.196, "highest_NQR_line_MHz": 0.15}, "H7": {"Vzz_1e21_V_per_m2": 2.87, "asymmetry": 0.05, "isotope": "2H", "quadrupole_coupling_size_MHz": 0.199, "highest_NQR_line_MHz": 0.152}, "H8": {"Vzz_1e21_V_per_m2": 2.8, "asymmetry": 0.07, "isotope": "2H", "quadrupole_coupling_size_MHz": 0.193, "highest_NQR_line_MHz": 0.148}, "H9": {"Vzz_1e21_V_per_m2": 2.86, "asymmetry": 0.06, "isotope": "2H", "quadrupole_coupling_size_MHz": 0.198, "highest_NQR_line_MHz": 0.151}, "H10": {"Vzz_1e21_V_per_m2": 2.93, "asymmetry": 0.06, "isotope": "2H", "quadrupole_coupling_size_MHz": 0.203, "highest_NQR_line_MHz": 0.155}, "H11": {"Vzz_1e21_V_per_m2": 2.85, "asymmetry": 0.06, "isotope": "2H", "quadrupole_coupling_size_MHz": 0.197, "highest_NQR_line_MHz": 0.151}, "H12": {"Vzz_1e21_V_per_m2": 2.85, "asymmetry": 0.07, "isotope": "2H", "quadrupole_coupling_size_MHz": 0.197, "highest_NQR_line_MHz": 0.151}, "H13": {"Vzz_1e21_V_per_m2": 2.87, "asymmetry": 0.06, "isotope": "2H", "quadrupole_coupling_size_MHz": 0.198, "highest_NQR_line_MHz": 0.151}, "H14": {"Vzz_1e21_V_per_m2": 2.8, "asymmetry": 0.08, "isotope": "2H", "quadrupole_coupling_size_MHz": 0.193, "highest_NQR_line_MHz": 0.149}, "H15": {"Vzz_1e21_V_per_m2": 2.85, "asymmetry": 0.06, "isotope": "2H", "quadrupole_coupling_size_MHz": 0.197, "highest_NQR_line_MHz": 0.15}, "O": {"Vzz_1e21_V_per_m2": 16.2, "asymmetry": 0.96, "isotope": "17O", "quadrupole_coupling_size_MHz": 10.0, "highest_NQR_line_MHz": 2.67}, "N": {"Vzz_1e21_V_per_m2": -6.74, "asymmetry": 0.79, "Vzz_axis": "at 45° to the line to its nearest atom, an H", "isotope": "14N", "quadrupole_coupling_size_MHz": 3.33, "highest_NQR_line_MHz": 3.15}}}, "structure": {"cell": {"a": 7.152, "b": 10.04, "c": 8.506, "beta": 107.68}, "sites": [["C", "2a", 0.0219, 0, 0.1265], ["C", "2a", 0.0367, 0.237, 0.6457], ["C", "2a", 0.0569, 0.211, 0.491], ["C", "2a", 0.1103, 0.3781, 0.906], ["C", "2a", 0.139, 0.3419, 0.7406], ["C", "2a", 0.1751, 0.2911, 0.4273], ["C", "2a", 0.2365, 0.9857, 0.1896], ["C", "2a", 0.2617, 0.4199, 0.6781], ["C", "2a", 0.2785, 0.3958, 0.5222], ["C", "2a", 0.3075, 0.4056, 0.0362], ["C", "2a", 0.334, 0.9386, 0.7153], ["C", "2a", 0.3506, 0.5247, 0.124], ["C", "2a", 0.3757, 0.8199, 0.8039], ["C", "2a", 0.4474, 0.3038, 0.0724], ["C", "2a", 0.4706, 0.0413, 0.753], ["H", "2a", 0.0206, 0.6268, 0.5787], ["H", "2a", 0.0579, 0.6748, 0.3068], ["H", "2a", 0.0435, 0.5882, 0.8382], ["H", "2a", 0.0811, 0.1915, 0.9747], ["H", "2a", 0.1352, 0.9515, 0.9402], ["H", "2a", 0.187, 0.2734, 0.3048], ["H", "2a", 0.1954, 0.9507, 0.6189], ["H", "2a", 0.246, 0.6062, 0.098], ["H", "2a", 0.2962, 0.8857, 0.2054], ["H", "2a", 0.2685, 0.7401, 0.7769], ["H", "2a", 0.3227, 0.0616, 0.2705], ["H", "2a", 0.3456, 0.4999, 0.7531], ["H", "2a", 0.3731, 0.4576, 0.4744], ["H", "2a", 0.4167, 0.2111, 0.0035], ["H", "2a", 0.4385, 0.1349, 0.6863], ["O", "2a", 0.0092, 0.2782, 0.9643], ["N", "2a", 0.1413, 0.0295, 0.018]], "relaxed_in": "r²SCAN+rVV10", "starting_structure": "a measured one from the Crystallography Open Database"}, "ground_state": {"method": "r²SCAN+rVV10", "program": "dft", "energy_above_hull_meV_per_atom": 196, "magnetic_order": "none"}, "notes_on_the_results": {"notes": ["By Löwdin's projections, N's p orbital along the axis of Vzz holds 1.58 electrons, and the two across it 1.21 each on average. These counts move charge from anions to cations, so they compare only between sites with like neighbours, and to about 0.03 electron. In our tests such counts followed large changes of a gradient, but not always those of about 10%.", "Where the asymmetry is near 1, Vzz's sign and axis say little."]}, "run_times": {"this_property": ["r²SCAN+rVV10 single point with electric field gradients (64 atoms, 72 k-points): 32 s on 16 vCPUs (Intel Xeon).", "r²SCAN+rVV10 single point (64 atoms, 72 k-points): 42 s on 16 vCPUs (AMD EPYC).", "Together these used 20 vCPU-minutes."]}}